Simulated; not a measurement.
{"step": "Pt(CH2)(CH3)(CO)2* → Pt(CH3)(CO)2* + CH2*", "face": "Pt(111)", "about": "Part of a network of reactions for the thermal atomic layer deposition of Pt on itself. The slab was cut from the crystal at rev-vdW-DF2's lattice (a = 3.954 Å), and is 6.8 Å thick, with its lowest 50% of atoms held. In rev-vdW-DF2's tests of this slab with Cl, CO and an adatom, a finer k-mesh than the energies' moved an energy of adsorption by up to 0.02 eV (1.5%), a wider cell (where the site was the same) by 0.03 eV (1.7%), and more held layers by 0.04 eV (2.7%), where the percentages are of those energies' mean size.", "method": "Plane-wave PAW DFT in our DFT code. rev-vdW-DF2 made the structures and vibrations, from starts that learned potentials proposed, and r²SCAN+rVV10, optB88-vdW and RPBE are single points on those structures. optB88-vdW is close kin to rev-vdW-DF2, so their agreement shows little, and RPBE has no dispersion, so it binds large fragments too weakly. A star marks what is adsorbed. Each fragment is alone in its cell on a clean face, where a film that grows is crowded and rough. Energies are electronic, with no zero-point energy unless they say so. The slab is Pt76, with its lowest 38 atoms held, in a cell of 1.29 nm² by 25 Å, with a dipole correction. Its k-mesh is 2×2 shifted for structures and 3×3 shifted for energies, which are extrapolated from a Gaussian smearing of 0.2 eV. Each energy had a search for lower electronic states. rev-vdW-DF2's also tested for a magnet, and the other methods have spin only where it found one. Wavenumbers are with the slab held still, so by the reduced mass the stretch of a bond to one of its atoms is too low, by up to about half where that atom is much the lighter. Reactants and products are each at their lowest found, and apart, from runs that aren't among those timed here. Atoms count as bonded within 1.22 times the sum of their covalent radii plus 0.1 Å, and hollows of different stacking aren't told apart.", "search": "The learned potential PET-MAD began 18 scans and 40 guesses with the bonds half made, and refined the lowest, which it also tried at 24 other places. Another learned potential climbed from 32 copies of the lowest tops. A second search began from a low pose of Pt(CH2)(CH3)(CO)2* that DFT had relaxed, and DFT also tried pulling that apart. DFT tried 2 of the lowest paths, and a lower one may exist. Moves between sites and conformers are taken to be faster than the step. One calculator jumped between all these structures, which is the likely cause of any warning on its trajectory's energy.", "known_errors": ["Against 15 barriers of small molecules on Ru, Rh, Ir and NiAl, derived from measurements (three are those of functionals that match molecular beams, one of them RPBE), the mean absolute error was 0.41 eV (46% of the mean size) in rev-vdW-DF2, 0.50 (55%) in r²SCAN+rVV10, 0.35 (39%) in optB88-vdW and 0.16 (18%) in RPBE. On average rev-vdW-DF2 put the 7 from the gas 0.56 eV (77%) too low, the 5 splittings on the surface 0.29 eV (31%) too low and the 3 recombinations 0.28 eV (22%) too high. In rev-vdW-DF2, 29 differences between them of over 0.2 eV (0.87 on average) were 58% off, and 86% had the right sign. So rev-vdW-DF2 missed our pass mark (0.2 eV and 25%, with differences under 50% off and 85% right in sign). RPBE met it. Trends between faces are barely tested. No measured case had a halogen, a precursor or a large ligand, or was on Mo or a silicide.", "In all 26 whole reactions that were checked against tabulated enthalpies (of metal halides, carbonyls and RuO₄), all four methods put the way from the gaseous precursor to the film too far uphill, by a mean 1.6 to 1.9 eV a molecule (47% to 57% of the mean size). Their spread doesn't show this error, and how it's shared among the steps is unknown.", "A random 162 steps were searched again on PET-MAD alone, about three times as hard and from another seed. In rev-vdW-DF2 its top was over 0.1 eV lower (about 14% of a typical barrier) in 24, and that much higher in 11. Only 10 of the lower ones were converged saddles that lead to the products, and those were at most 0.5 eV lower.", "As a test of the program alone, VASP made r²SCAN+rVV10 single points on the same structures for 1099 steps of smaller fragments without spin. Its barriers differed from our DFT code's by a mean 0.004 eV (0.6% of their mean size), and by at most 0.03."], "outcome": "The top is a saddle that was converged on DFT's forces, with a negative curvature along its mode. DFT relaxations from its two sides gave the structures before and after it. Those could stop at 0.05 eV/Å, so either may be a shelf and no true minimum.", "top_above_the_reactants_eV": {"rev-vdW-DF2": 0.68, "r²SCAN+rVV10": 0.8, "optB88-vdW": 0.63, "RPBE": 0.72, "range": "0.17 eV, 24% of their mean size (0.17 eV without RPBE)"}, "reaction_energy_eV": {"rev-vdW-DF2": 0.14, "r²SCAN+rVV10": 0.12, "optB88-vdW": 0.16, "RPBE": 0.16, "range": "0.04 eV, 28% of their mean size (0.04 eV without RPBE)", "signs": "agree"}, "rates": {"about": "By transition-state theory, at kT/h over the highest in free energy of the top and the two sides, with no tunnelling, diffusion or count of equivalent paths. Where two fragments meet, a constant is per site, and is to be multiplied by both coverages. The adsorbate's atoms vibrate harmonically on a rigid slab, with imaginary modes and those under 50 cm⁻¹ raised to that, which understates the entropy of what is loosely bound.", "°C": [200, 300, 400], "forward": {"rev-vdW-DF2_zero_point_change_to_the_top_eV": -0.04, "rev-vdW-DF2_prefactor_over_the_top_at_300_°C_per_s": "2.4e+13", "log10_rate_constant_per_s": {"rev-vdW-DF2": [6.5, 7.8, 8.7], "r²SCAN+rVV10": [5.2, 6.7, 7.7], "optB88-vdW": [7.0, 8.2, 9.0], "RPBE": [6.0, 7.4, 8.3], "range": [1.8, 1.5, 1.3], "range_without_RPBE": [1.8, 1.5, 1.3]}}, "backward": {"rev-vdW-DF2_zero_point_change_to_the_top_eV": 0.0, "rev-vdW-DF2_prefactor_over_the_top_at_300_°C_per_s": "2.6e+13", "log10_rate_constant_per_s": {"rev-vdW-DF2": [7.7, 8.7, 9.5], "r²SCAN+rVV10": [6.1, 7.4, 8.3], "optB88-vdW": [8.3, 9.3, 9.9], "RPBE": [7.4, 8.5, 9.3], "range": [2.2, 1.9, 1.6], "range_without_RPBE": [2.2, 1.9, 1.6]}}}, "in_rev-vdW-DF2": {"apart": {"Pt(CH2)(CH3)(CO)2*": "Pt to 3 Pt; C to 1 Pt (×2); C to 3 Pt", "Pt(CH3)(CO)2*": "Pt to 3 Pt; C to 1 Pt; C to 3 Pt", "CH2*": "C to 2 Pt"}, "along_the_path": {"before": {"eV_against_the_top_on_the_structures_mesh": -0.24, "parting_Pt1–C2_Å": 2.03, "bonded": "Pt to 3 Pt; C to 1 Pt (×3)"}, "top": {"eV_against_the_top_on_the_structures_mesh": 0.0, "parting_Pt1–C2_Å": 2.37, "bonded": "Pt to 4 Pt; C to 1 Pt (×3)"}, "after": {"eV_against_the_top_on_the_structures_mesh": -0.35, "parting_Pt1–C2_Å": 3.19, "bonded": "Pt to 4 Pt; C to 2 Pt; C to 1 Pt (×2)"}}, "at_the_top": {"bonds_to_the_slab_Å": {"Pt1–Pt(s)": [2.63, 2.68, 3.02, 3.09], "C2–Pt(s)": [2.0], "C9–Pt(s)": [1.99], "C11–Pt(s)": [2.01]}, "own_bonds_Å": {"Pt1–C2": 2.37, "Pt1–C5": 2.09, "Pt1–C9": 2.12, "C9–O10": 1.17, "Pt1–C11": 2.12, "C11–O12": 1.17}, "bader_charge_e": -0.08, "bader_charges_e": {"Pt1": 0.33, "C2": -0.22, "C5": -0.12, "C9": 0.91, "O10": -1.06, "C11": 0.91, "O12": -1.06}, "work_function_eV": {"clean": 5.95, "with_it": 5.69}, "d_band_centre_of_the_bonded_atoms_when_clean_eV": -2.18, "largest_move_of_a_slab_atom_Å": 0.26, "wavenumbers_cm-1": "250i 24i 49 56 59 72 97 126 181 189 216 224 300 340 410 418 447 461 520 574 712 723 754 834 836 1185 1325 1385 1405 1820 1847 2940 2970 3035 3066 3074", "structure_Å": "Pt1 0.00 0.00 2.10; C2 -0.27 2.33 1.79; H3 0.63 2.69 2.29; H4 -1.21 2.51 2.33; C5 0.16 -1.34 3.70; H6 0.05 -0.73 4.61; H7 1.14 -1.83 3.69; H8 -0.65 -2.08 3.65; C9 2.10 0.27 2.21; O10 2.80 0.39 3.14; C11 -2.10 -0.20 2.23; O12 -2.81 -0.23 3.17; Pt(s) -2.47 -0.25 0.26; Pt(s) 0.09 -1.49 -0.06; Pt(s) -0.27 1.56 -0.06; Pt(s) 2.36 0.30 0.23"}}, "doubts": ["Some of these results are doubtful; see the notes after them."], "notes_on_the_results": {"doubts": ["Pt(CH2)(CH3)(CO)2* has a ligand that touches its Pt only by another atom than the usual C, which is 2.86 Å away.", "Pt(CH2)(CH3)(CO)2* is 0.38 eV higher in rev-vdW-DF2 in the lowest pose found with no bond past the usual limit.", "Pt(CH3)(CO)2* has a ligand that touches its Pt only by another atom than the usual C, which is 2.75 Å away."]}, "run_times": ["a search for a fragment's poses with the learned potential PET-MAD (88 atoms): 711 s on 16 vCPUs (Intel Xeon).", "a search for a step's saddles with the learned potential PET-MAD, 2 runs (88 atoms): 885 to 898 s each on 16 vCPUs (Intel Xeon).", "rev-vdW-DF2 search for a saddle and its ends in our DFT code, with the learned potential PET-MAD choosing the steps, 3 runs (88 atoms): 1,034 to 6,217 s each on 16 vCPUs (AMD EPYC, Intel Xeon).", "rev-vdW-DF2 relaxation of a slab in our DFT code (76 atoms): 85 s on 16 vCPUs (Intel Xeon).", "rev-vdW-DF2 single point on a slab in our DFT code, with a search for lower electronic states, 3 runs (76 to 88 atoms): 26 to 839 s each on 16 vCPUs (AMD EPYC, Intel Xeon).", "r²SCAN+rVV10 single point on a slab in our DFT code, with a search for lower electronic states, 2 runs (76 to 88 atoms): 201 to 345 s each on 16 vCPUs (AMD EPYC, Intel Xeon).", "optB88-vdW single point on a slab in our DFT code, with a search for lower electronic states, 2 runs (76 to 88 atoms): 106 to 116 s each on 16 vCPUs (AMD EPYC).", "RPBE single point on a slab in our DFT code, with a search for lower electronic states, 2 runs (76 to 88 atoms): 88 to 173 s each on 16 vCPUs (Intel Xeon).", "searches for saddles and their ends with a learned potential, and not DFT (88 atoms): 25 s on one shared H100.", "rev-vdW-DF2 force constants of an adsorbate by finite differences in our DFT code, 2 runs (88 atoms): 1,177 to 2,240 s each on 16 vCPUs (AMD EPYC, Intel Xeon)."]}